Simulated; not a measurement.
{"material": "amorphous SiO₂/largely crystalline HfO₂ with an oxide layer of Ba, at 10.9×10¹⁴ cations/cm²", "family": "thinner and thicker dipole layers between amorphous silica and largely crystalline hafnia", "design": {"dopant": "Ba", "codopant": null, "share": 50, "cations": 12}, "added_cations_1e14_per_cm2": {"Ba": 10.88}, "method": "Learned potentials made this structure. NEP89 quenched the two films, and PET-MAD relaxed them, and then, with every mass set to 25 u, melted the middle of the stack at 5000 K, held it at 3200 K for 4.5 ps, cooled it to 1400 K in 9 ps and then to 100 K, and relaxed it. r²SCAN at 500 eV (PAW, Γ point, dipole correction) then relaxed it for up to 12 steps, towards 0.12 eV/Å. Atoms tagged 0 stayed where the potentials put them, and those tagged 2 moved as one body. The undoped stacks' and crystalline oxides' values were calculated beforehand in the DFT code, with the same PAW files. A threshold shift is the vacuum step of a blank, which is the same stack with a layer of HfO₂, less this stack's. The blank's layer has as many cations as this one. What HSE06 adds to the blank is taken from a blank with eight. No cell was tested for whether bonds still join the silica to the hafnia.", "check_against_measurements": "At this dose the method failed its check. With La, Al and Y, mean shifts from the blank were 0.37 V off, where predicting no shift gives 0.29, though the three came out in the measured order. From the stack with no layer, which wasn't the check's zero, they were 0.20 V off. The measured values were interpolated or scaled from other doses, and the other elements and quantities are unchecked at this one. No measured shift was compared for Ba.", "limits": "There is no silicon channel, gate metal or fixed charge, and the layer was put at the interface by hand. The potentials have no explicit long-range electrostatics. PET-MAD's energies favour large dipoles more than r²SCAN's do, so it probably exaggerates differences between layers. The slab's free faces can set its gap. The melt's height is fixed by an assumed volume for each oxide, which the added thickness mostly repeats.", "note": "This is one small glass. Its step scatters from glass to glass by 0.6 to 1.2 V, depending on the layer, so only the mean of many is a prediction. A state's shares are as the DFT code divides it among the atoms, and another division would give other shares.", "zero_of_the_shifts": "The blank only adds HfO₂ to HfO₂, which should shift nothing, yet its vacuum step lies 0.41 ± 0.05 V from that of the stack with no layer, for an unknown cause. So the zero of these shifts is unsure by about that much, and those from the blank were mostly more negative than the measured ones.", "threshold_shift_of_all_cells_V": {"mean": -1.905, "standard_error": 0.092, "cells": 128, "mean_from_the_stack_with_no_layer": -1.495}, "r2SCAN": {"vacuum_step_hafnia_less_silica_eV": -0.847, "slab_gap_eV": 3.102, "highest_filled_state_shares": {"O": 0.89, "Si": 0.0, "Hf": 0.0, "Ba": 0.1}, "lowest_empty_state_shares": {"O": 0.44, "Si": 0.0, "Hf": 0.55, "Ba": 0.0}, "threshold_shift_V": -0.59, "largest_force_left_eV_per_angstrom": 0.101, "dopants": {"Ba": {"effective_coordination_number": 5.7, "oxygen_bond_angstrom": 2.725, "share_of_its_oxygens_on_Si": 0.58, "share_of_its_oxygens_on_Hf": 0.42}}, "Si_O_Si_bridges": 41, "oxygens_on_one_Si": 14, "O_O_bonds": 0}, "structure_from_the_learned_potentials": {"cell_angstrom": [10.5, 10.5, 31.0], "elements": "O O O O Si O Si O O O O O Si O O Si Si Si O Si Si O O O Si O Si O O Si O O O Si O O O O O Si Si O O Si O O O O O Si Si O O O O O O Si Si O Si O O O Si Si O O Si O O Si O Hf Hf O O O O O O O O O O O O Hf O O Hf Hf O O O Hf Hf O O Hf O Hf Hf O Hf Hf Hf Hf O O Hf O Hf O O O O O O O O O O Hf O O O O Hf Hf Hf Hf O O O O Hf O Hf O O Hf O O Ba O Ba Ba O Ba Ba O O Ba O O O O O O Ba O O Ba Ba Ba Ba Ba", "tags": "010011110010000101000110111100010010000011101100100010111111000110101101212112222211122112221222111211121121112222121111211121222112122222212111111111111111111111111111", "positions_angstrom": [[7.958, 3.794, 7.544], [6.334, 8.736, 9.944], [5.118, 6.359, 5.244], [9.864, 5.05, 5.994], [3.102, 9.153, 9.575], [0.308, 3.151, 9.18], [2.424, 3.071, 11.383], [7.786, 9.976, 12.105], [9.252, 0.925, 7.696], [0.346, 1.408, 5.563], [6.496, 2.604, 12.259], [6.62, 9.999, 7.558], [1.799, 3.466, 8.507], [5.679, 4.941, 7.333], [5.818, 0.955, 5.385], [3.758, 0.328, 11.853], [1.825, 1.175, 6.24], [5.986, 7.271, 13.525], [1.164, 7.209, 6.451], [4.845, 2.131, 5.936], [5.746, 4.946, 5.7], [6.446, 3.608, 9.648], [8.818, 2.887, 10.889], [1.703, 10.051, 6.246], [4.494, 9.811, 14.661], [6.406, 6.324, 14.762], [8.344, 6.233, 11.821], [7.333, 4.92, 11.672], [5.318, 7.782, 7.574], [0.31, 5.913, 7.025], [3.46, 8.271, 5.899], [2.554, 4.314, 12.363], [8.858, 8.914, 8.725], [5.643, 9.071, 8.507], [2.654, 10.213, 10.781], [2.117, 8.838, 8.325], [7.311, 4.863, 5.236], [4.976, 3.59, 5.184], [1.847, 2.175, 7.528], [2.095, 8.552, 6.726], [9.57, 7.537, 9.385], [3.604, 9.14, 15.819], [7.46, 0.508, 9.743], [9.296, 1.217, 6.066], [3.472, 10.155, 13.32], [2.805, 3.513, 9.782], [4.357, 10.012, 8.825], [9.771, 6.56, 8.051], [8.407, 6.735, 10.247], [6.4, 3.652, 8.017], [5.002, 7.804, 5.974], [8.697, 2.614, 5.49], [0.258, 7.882, 10.378], [8.28, 0.032, 5.517], [10.0, 0.68, 10.028], [0.91, 2.389, 11.494], [0.375, 8.4, 14.323], [8.843, 0.042, 8.988], [6.754, 10.088, 10.925], [3.5, 7.793, 10.283], [6.719, 10.214, 5.921], [3.318, 1.574, 5.662], [5.481, 2.404, 7.446], [3.47, 1.932, 11.901], [10.215, 2.279, 10.357], [8.514, 4.124, 6.048], [5.283, 0.089, 11.414], [6.064, 8.851, 5.296], [7.276, 3.375, 11.126], [7.291, 7.294, 12.516], [1.253, 4.799, 7.758], [0.245, 7.383, 15.601], [6.305, 2.336, 23.992], [2.758, 8.568, 21.962], [7.77, 2.334, 25.385], [9.282, 6.208, 20.727], [0.287, 2.411, 20.114], [1.052, 5.836, 23.995], [1.053, 9.341, 23.992], [1.055, 2.339, 24.002], [9.028, 9.349, 23.794], [3.816, 7.59, 25.751], [2.557, 6.671, 21.013], [7.872, 3.801, 21.706], [7.832, 5.309, 18.052], [6.622, 4.082, 25.814], [3.78, 9.35, 23.796], [3.235, 1.835, 21.789], [7.922, 1.251, 21.071], [3.815, 4.088, 25.762], [5.192, 7.584, 24.286], [7.775, 5.833, 25.384], [1.011, 5.15, 19.341], [1.378, 7.589, 25.804], [9.031, 2.337, 23.803], [5.186, 0.586, 24.284], [7.652, 5.436, 16.065], [6.247, 3.061, 19.346], [9.604, 9.354, 19.994], [10.436, 0.589, 24.287], [5.096, 1.053, 22.01], [8.431, 9.716, 21.416], [5.608, 8.073, 20.392], [6.628, 7.584, 25.81], [7.808, 5.917, 21.87], [6.371, 2.541, 21.237], [7.775, 9.338, 25.381], [9.552, 2.408, 21.68], [10.079, 0.551, 22.214], [6.798, 9.579, 19.967], [2.525, 5.836, 25.381], [6.302, 9.336, 23.996], [2.523, 2.338, 25.389], [9.062, 4.088, 25.758], [6.049, 5.846, 20.736], [1.371, 0.586, 25.813], [0.59, 8.316, 16.952], [3.709, 8.931, 20.194], [3.271, 1.861, 19.809], [10.461, 4.17, 22.242], [9.062, 0.586, 25.759], [2.521, 3.864, 21.44], [5.096, 3.843, 22.199], [0.672, 5.798, 21.202], [6.619, 0.586, 25.81], [3.878, 4.783, 19.304], [3.813, 0.589, 25.758], [1.374, 4.09, 25.816], [10.44, 7.589, 24.282], [1.961, 3.391, 19.234], [3.978, 5.316, 21.287], [10.439, 4.086, 24.29], [0.722, 7.696, 22.193], [9.029, 5.839, 23.798], [9.067, 7.59, 25.751], [3.782, 5.834, 23.798], [2.524, 9.341, 25.379], [3.78, 2.341, 23.804], [5.187, 4.083, 24.289], [5.543, 7.167, 18.586], [6.304, 5.832, 23.999], [5.895, 5.049, 18.611], [4.642, 7.571, 22.2], [5.64, 4.701, 16.694], [10.32, 9.856, 12.334], [2.306, 0.105, 21.827], [7.67, 1.047, 14.38], [5.376, 6.217, 10.246], [1.369, 2.384, 17.643], [5.531, 0.705, 17.899], [8.444, 8.56, 17.907], [5.132, 0.709, 15.152], [1.309, 6.157, 15.405], [0.08, 3.901, 14.074], [9.701, 5.873, 12.541], [7.404, 7.907, 21.819], [8.324, 3.749, 15.443], [9.198, 6.772, 15.84], [7.87, 0.56, 17.125], [4.745, 6.53, 12.793], [9.014, 2.683, 17.895], [10.252, 1.277, 14.188], [5.654, 8.79, 14.058], [1.272, 10.472, 19.452], [2.977, 6.987, 17.374], [1.307, 0.167, 15.667], [1.856, 6.902, 12.386], [4.969, 4.048, 13.887]]}, "structure_after_r2SCAN": {"cell_angstrom": [10.5, 10.5, 31.0], "elements": "O O O O Si O Si O O O O O Si O O Si Si Si O Si Si O O O Si O Si O O Si O O O Si O O O O O Si Si O O Si O O O O O Si Si O O O O O O Si Si O Si O O O Si Si O O Si O O Si O Hf Hf O O O O O O O O O O O O Hf O O Hf Hf O O O Hf Hf O O Hf O Hf Hf O Hf Hf Hf Hf O O Hf O Hf O O O O O O O O O O Hf O O O O Hf Hf Hf Hf O O O O Hf O Hf O O Hf O O Ba O Ba Ba O Ba Ba O O Ba O O O O O O Ba O O Ba Ba Ba Ba Ba", "tags": "010011110010000101000110111100010010000011101100100010111111000110101101212112222211122112221222111211121121112222121111211121222112122222212111111111111111111111111111", "positions_angstrom": [[7.958, 3.794, 7.544], [6.354, 8.715, 9.916], [5.118, 6.359, 5.244], [9.864, 5.05, 5.994], [3.121, 9.12, 9.554], [0.312, 3.151, 9.174], [2.459, 2.987, 11.342], [7.839, 9.859, 12.013], [9.252, 0.925, 7.696], [0.346, 1.408, 5.563], [6.507, 2.474, 12.146], [6.62, 9.999, 7.558], [1.799, 3.466, 8.507], [5.679, 4.941, 7.333], [5.818, 0.955, 5.385], [3.762, 0.236, 11.814], [1.825, 1.175, 6.24], [6.057, 7.148, 13.515], [1.164, 7.209, 6.451], [4.845, 2.131, 5.936], [5.746, 4.946, 5.7], [6.457, 3.589, 9.632], [8.846, 2.833, 10.859], [1.703, 10.051, 6.246], [4.518, 9.682, 14.528], [6.442, 6.316, 14.839], [8.42, 6.125, 11.793], [7.377, 4.837, 11.651], [5.318, 7.782, 7.574], [0.31, 5.913, 7.025], [3.46, 8.271, 5.899], [2.582, 4.207, 12.339], [8.858, 8.914, 8.725], [5.643, 9.071, 8.507], [2.645, 10.166, 10.741], [2.117, 8.838, 8.325], [7.311, 4.863, 5.236], [4.976, 3.59, 5.184], [1.847, 2.175, 7.528], [2.095, 8.552, 6.726], [9.566, 7.526, 9.378], [3.728, 9.006, 15.755], [7.453, 0.512, 9.725], [9.296, 1.217, 6.066], [3.432, 9.988, 13.235], [2.829, 3.47, 9.76], [4.357, 10.012, 8.825], [9.771, 6.56, 8.051], [8.416, 6.714, 10.241], [6.4, 3.652, 8.017], [5.002, 7.804, 5.974], [8.697, 2.614, 5.49], [0.287, 7.851, 10.326], [8.28, 0.032, 5.517], [10.019, 0.645, 9.994], [0.954, 2.305, 11.44], [0.391, 8.14, 14.143], [8.836, 0.034, 8.981], [6.768, 10.052, 10.891], [3.554, 7.761, 10.233], [6.719, 10.214, 5.921], [3.318, 1.574, 5.662], [5.481, 2.404, 7.446], [3.492, 1.842, 11.873], [10.238, 2.236, 10.332], [8.514, 4.124, 6.048], [5.294, 0.007, 11.414], [6.064, 8.851, 5.296], [7.303, 3.308, 11.083], [7.405, 7.165, 12.564], [1.253, 4.799, 7.758], [0.33, 7.085, 15.385], [6.278, 1.586, 23.437], [2.736, 7.87, 21.414], [7.742, 1.584, 24.829], [9.298, 5.482, 20.265], [0.283, 1.708, 19.535], [1.024, 5.087, 23.44], [1.025, 8.591, 23.436], [1.027, 1.59, 23.446], [9.0, 8.6, 23.239], [3.789, 6.84, 25.196], [2.551, 5.989, 20.392], [7.864, 3.085, 21.193], [7.83, 4.719, 17.71], [6.595, 3.332, 25.259], [3.752, 8.601, 23.24], [3.222, 1.149, 21.222], [7.905, 0.535, 20.542], [3.787, 3.338, 25.206], [5.165, 6.835, 23.73], [7.747, 5.084, 24.828], [0.966, 4.491, 18.825], [1.35, 6.839, 25.248], [9.003, 1.588, 23.247], [5.159, -0.163, 23.729], [7.733, 5.076, 15.777], [6.222, 2.411, 18.87], [9.521, 8.575, 19.51], [10.409, -0.16, 23.731], [5.07, 0.334, 21.445], [8.381, 8.995, 20.917], [5.608, 7.378, 19.892], [6.6, 6.835, 25.255], [7.803, 5.186, 21.351], [6.373, 1.83, 20.733], [7.747, 8.588, 24.825], [9.549, 1.67, 21.114], [10.076, -0.183, 21.647], [6.758, 8.908, 19.486], [2.497, 5.087, 24.825], [6.274, 8.586, 23.44], [2.496, 1.588, 24.834], [9.034, 3.339, 25.203], [6.017, 5.137, 20.241], [1.343, -0.163, 25.258], [0.607, 7.996, 16.752], [3.704, 8.233, 19.658], [3.24, 1.184, 19.244], [10.446, 3.409, 21.703], [9.034, -0.164, 25.204], [2.489, 3.219, 20.924], [5.045, 3.102, 21.65], [0.688, 5.062, 20.701], [6.592, -0.163, 25.254], [3.848, 4.104, 18.783], [3.785, -0.16, 25.202], [1.346, 3.341, 25.26], [10.412, 6.84, 23.727], [2.003, 2.798, 18.68], [3.971, 4.658, 20.809], [10.411, 3.336, 23.734], [0.748, 6.961, 21.664], [9.002, 5.09, 23.243], [9.039, 6.841, 25.196], [3.754, 5.085, 23.243], [2.496, 8.592, 24.824], [3.752, 1.592, 23.248], [5.159, 3.333, 23.734], [5.518, 6.493, 18.116], [6.276, 5.083, 23.444], [5.86, 4.378, 18.139], [4.589, 6.819, 21.663], [5.721, 4.121, 16.214], [10.378, 9.729, 12.227], [2.308, -0.586, 21.301], [7.666, 0.899, 14.192], [5.471, 6.208, 10.25], [1.412, 2.065, 16.988], [5.394, 0.175, 17.576], [8.302, 8.216, 17.334], [5.109, 0.618, 14.939], [1.47, 5.939, 15.157], [0.211, 3.671, 13.989], [9.807, 5.706, 12.409], [7.36, 7.178, 21.307], [8.369, 3.443, 15.034], [9.349, 6.33, 15.584], [7.875, 0.147, 16.772], [4.847, 6.393, 12.755], [9.035, 2.254, 17.477], [10.294, 1.074, 14.018], [5.695, 8.701, 13.914], [1.13, 9.744, 18.992], [2.932, 6.559, 17.285], [1.366, -0.096, 15.438], [1.906, 6.759, 12.316], [4.94, 3.814, 13.764]]}, "run_times": ["melt and quench of 2 cells with the learned potential PET-MAD, 64 runs (168 atoms): 2,013 to 5,289 s each on 4 vCPUs (AMD EPYC, Intel Xeon).", "r²SCAN relaxation, 127 runs (168 atoms): 137 to 1,746 s each on 16 vCPUs (AMD EPYC, Intel Xeon).", "HSE06 single point, 4 runs (168 atoms): 495 to 1,125 s each on 16 vCPUs (AMD EPYC, Intel Xeon).", "r²SCAN relaxation (168 atoms): 643 s on 16 vCPUs (AMD EPYC)."]}